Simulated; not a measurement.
{"formula": "Mo2Cr3Fe", "space_group": "R-3m", "property": "magnetic moments under pressure", "method": {"name": "r²SCAN, from cells of slightly less and more volume with the shape and atoms relaxed, at 0 K", "program": "dft", "known_error": "In our tests of r²SCAN on three strongly magnetic metals, the net moment's fall with pressure was within 12% of the measured one in two of them, but three times too small in YFe₂, and in 29 crystals whose d ln m/d ln V was 1 or more, another meta-GGA found no magnetic order in half, and typically differed by a factor of two in the rest."}, "notes": ["The remaining notes are on the crystal's structure and ground state.", "r²SCAN puts the magnetic metals Cr, Fe and Co too low in energy beside many of their compounds, so one that has been made can seem unstable, most of all where that element is among its competing phases.", "r²SCAN can give a metal moments that are too large, or that the real one lacks, and can choose the wrong order."], "caution": "The crystal's structure or ground state is in some doubt; see the notes after the results.", "structure": {"cell": {"a": 4.708, "c": 12.06}, "sites": [["Mo", "6c", 0, 0, 0.3768], ["Cr", "9d", 0.5, 0, 0.5], ["Fe", "3a", 0, 0, 0]], "relaxed_in": "r²SCAN", "starting_structure": "a calculated one from the Alexandria database"}, "values": {"log_moment_slope_with_log_volume": 2.19, "hydrostatic_bulk_modulus_GPa": 247}, "ground_state": {"method": "r²SCAN", "program": "dft", "energy_above_hull_meV_per_atom": 261, "magnetic_order": "antiferromagnetic", "kind_of_order_is_decided_in_this_method": false}, "notes_on_the_results": {"notes": ["With 2% less and more volume (steps of 0.02 in ln V), and the shape and atoms relaxed, in the same magnetic order, the pressure changes by +5.15 and −4.73 GPa, which is a bulk modulus of 247 GPa. Each 1% of volume changes a by 0.32% and c by 0.37%.", "The integral of the spin density's size, which is 0.62 μB per atom, changes by −4.45% when squeezed and by +4.32% when stretched, so d ln m/d ln V is 2.19.", "The remaining notes are on the crystal's structure and ground state.", "The magnetic order is undecided, since the lowest states are too close to rank with confidence.", "In its magnetic order, a distortion strains the crystal by up to 0.3% and shifts atoms by up to 0.01 Å, which is averaged out in the structure that is given."]}, "run_times": {"this_property": ["r²SCAN relaxation in a fixed cell, 7 runs (12 atoms, 605 k-points, spin-polarised): from 36 s (2 steps) to 2.0 min (3 steps) on 16 vCPUs, summing to 8.9 min."]}}